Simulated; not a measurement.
{"formula": "BaMgPtGa2", "space_group": "Imm2", "property": "optical response and colour of a metal", "method": {"name": "r²SCAN", "program": "dft", "known_error": "In our tests on 21 metals, its reflectance near 633 nm missed the measured one by 4 percentage points in the median, but by 19 to 28 in copper, TiN and AuAl₂, and in an earlier test by 38 in VN."}, "notes": ["The spectrum is that of independent particles, without local fields or spin–orbit coupling. The free electrons' damping isn't calculated, but taken as 0.1 eV. The transitions between bands are smeared by 0.1 eV, and their lifetimes, which would smooth peaks and dips, are left out.", "A reflectance is a flat surface's at normal incidence, and the colour is that of its mirror reflection in daylight. They and ε are means over polarisations. The film is free-standing and has that mean ε, and the sunlight is AM1.5G. The sphere is far smaller than the wavelength, and a value for a range is a mean over photon energy. The dip is the lowest clear local minimum from 390 to 750 nm, and its place is only rough.", "The lowest plasmon is taken as the first energy at which ε₁ rises through zero with an ε₂ under 2, or under 5 if that zero is sharp. The strongest peak of energy loss can lie far higher. Over 8 eV ε₁ often grazes zero, so the plasmon can be many eV wide, and another zero could have counted. Its energy hasn't been tested against measurement."], "structure": {"cell": {"a": 4.571, "b": 4.534, "c": 10.968}, "sites": [["Ba", "2a", 0, 0, 0], ["Mg", "2b", 0, 0.5, 0.2514], ["Pt", "2a", 0, 0, 0.3763], ["Ga", "2a", 0, 0, 0.6078], ["Ga", "2b", 0, 0.5, 0.7552]], "relaxed_in": "r²SCAN", "starting_structure": "a calculated one from the Alexandria database"}, "values": {"unscreened_plasma_energy_of_free_electrons_eV": 4.21, "least_unscreened_plasma_energy_over_polarisations_eV": 3.8, "polarisation_of_plasmon_and_onset": "along c", "lowest_plasmon_eV": 11.47, "interband_onset_eV": null, "reflectance_percent": {"450 nm": 49, "550 nm": 63, "633 nm": 65, "650 nm": 65}, "permittivity_at_633_nm": {"ε1": -10, "ε2": 20}, "dip_in_reflectance": {"wavelength_nm": 420, "reflectance_percent": 44}, "interband_ε2": {"0.5 eV": 54, "0.75 eV": 38, "1 eV": 39, "1.25 eV": 30, "1.5 eV": 25, "2 eV": 18, "3 eV": 9.8, "5 eV": 5.4}, "plasmonic_quality_−ε1/ε2_at_633_nm": 0.53, "colour_CIELAB": {"L*": 83, "a*": -3, "b*": 12, "C*": 12}, "sunlight_absorbed_by_an_opaque_piece_percent": 38, "daylight_through_a_10_nm_film_percent": 29, "width_of_hyperbolic_range_eV": 0.0, "absorption_of_a_small_sphere_in_water_um2_per_um3": {"400 to 700 nm": 22, "700 to 1350 nm": 4.6}, "mean_interband_ε2_from_800_to_2500_nm": 37}, "ground_state": {"method": "r²SCAN", "program": "dft", "energy_above_hull_meV_per_atom": 77, "magnetic_order": "none"}, "notes_on_the_results": {"notes": ["The free electrons' plasma energy is 4.21 eV (4.2 along a, 3.8 along b and 4.6 along c). The plasmon is given for light polarised along c, where the crystal conducts best. With the transitions between bands, the lowest plasmon lies at 11.47 eV, where that polarisation's ε₁ rises through zero and ε₂, with the free electrons' part, is 0.91.", "Up to 8 eV, the mean ε₂ of the transitions between bands has a local peak of 55 at 0.5 eV. For light polarised along c, the ε₂ of the transitions between bands is already over 1 at 0.3 eV, the lowest energy that is looked at, so no onset is given. A clear window, in which it stays under 1 just above the plasmon, is looked for only where the plasmon lies under 5 eV.", "At 633 nm, by axis, ε is −6.1 + 13i along a, −10 + 28i along b and −15 + 18i along c. Depending on the polarisation, it reflects 58% along a, 66% along b and 71% along c, a contrast of 13 points.", "The absorption of a small sphere of it in water has no strong, clear peak between 0.5 and 5 eV, but rises to 88 μm² per μm³ by 5 eV. The sphere's plasmon needs ε₁ near −3.5 and a small ε₂.", "From 0.74 eV to 1.77 eV, ε₁ is negative for one polarisation and positive for another, and that is the widest of several such stretches. But to count as hyperbolic it has to be larger in size than ε₂ in both, and no such range is 0.05 eV wide. Within that stretch it comes nearest at 1.44 eV, where ε is −14 + 25i along a, 8.3 + 26i along b and −12 + 26i along c."]}, "run_times": {"this_property": ["r²SCAN single point with independent-particle optics (5 atoms, 512 k-points, 76 bands, k·p interpolation between the k-points): 82 s on 4 vCPUs (AMD EPYC)."]}}